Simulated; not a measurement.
{"fragment": "AlHF2", "formula": "AlHF2", "face": "Al₃Ti(110)", "about": "Part of a network of reactions for the thermal atomic layer deposition of Al3Ti on itself. The slab was cut from the crystal at rev-vdW-DF2's lattice (a = 3.833, c = 8.610 Å), and is 8.1 Å thick, with its lowest 57% of atoms held and Al outermost. In rev-vdW-DF2 it had the lowest surface energy of 23 endings of 9 low-index faces that aren't polar, each in its smallest cell, at chemical potentials midway between those of the film's equilibria with its two neighbouring solids. In rev-vdW-DF2's tests of this slab with Cl, CO and an adatom, a finer k-mesh than the energies' moved an energy of adsorption by up to 0.03 eV (1.9%), a wider cell (where the site was the same) by 0.007 eV (0.5%), and more held layers by 0.07 eV (4.5%), where the percentages are of those energies' mean size.", "method": "Plane-wave PAW DFT. rev-vdW-DF2 made the structures and vibrations, from starts that learned potentials proposed, and r²SCAN+rVV10, optB88-vdW and RPBE are single points on those structures. optB88-vdW is close kin to rev-vdW-DF2, so their agreement shows little, and RPBE has no dispersion, so it binds large fragments too weakly. A star marks what is adsorbed. Each fragment is alone in its cell on a clean face, where a film that grows is crowded and rough. Energies are electronic, with no zero-point energy unless they say so. The slab is Al66Ti18, with its lowest 48 atoms held, in a cell of 1.40 nm² by 25 Å, with a dipole correction. Its k-mesh is 2×2 shifted for structures and 3×3 shifted for energies, which are extrapolated from a Gaussian smearing of 0.2 eV. Each energy had a search for lower electronic states. rev-vdW-DF2's also tested for a magnet, and the other methods have spin only where it found one. Free molecules and solids were relaxed in rev-vdW-DF2 too, in cells and meshes of their own, and each method has one cutoff for them and the slab. Atoms count as bonded within 1.22 times the sum of their covalent radii plus 0.1 Å, and hollows of different stacking aren't told apart. Wavenumbers are with the slab held still, so by the reduced mass the stretch of a bond to one of its atoms is too low, by up to about half where that atom is much the lighter.", "search": "The learned potential PET-MAD relaxed 112 starts, which were made by docking it at random sites. It then tried 64 changes to the lowest. Another learned potential relaxed 144 more starts. DFT relaxed 5 of the proposed structures.", "known_errors": ["Against 9 binding energies of H, O and small molecules on Ru, Rh and Ir, derived from measurements, the mean absolute error was 0.33 eV (29% of the mean size) in rev-vdW-DF2, 0.49 (43%) in r²SCAN+rVV10, 0.33 (29%) in optB88-vdW and 0.29 (25%) in RPBE. In rev-vdW-DF2, all of them were too strong. RPBE's error is mostly that of NH₃ and two alkanes, which it binds too weakly or not at all. In rev-vdW-DF2, 7 differences between them of over 0.2 eV (0.61 on average) were 25% off, and 100% had the right sign. So rev-vdW-DF2 missed our pass mark (0.2 eV and 25%, with differences under 50% off and 85% right in sign). Trends between faces are barely tested. No measured case had a halogen, a precursor or a large ligand, or was on Mo or a compound.", "In all 26 whole reactions that were checked against tabulated enthalpies (of metal halides, carbonyls and RuO₄), all four methods put the way from the gaseous precursor to the film too far uphill, by a mean 1.6 to 1.9 eV a molecule (47% to 57% of the mean size). Their spread doesn't show this error, and how it's shared among the steps is unknown.", "A random 75 early fragments were searched again, about three times as hard and from another seed. In rev-vdW-DF2 that found a state over 0.1 eV lower (3% of a mean formation energy) in 6 of them, by at most 0.8 eV. The larger ones among them had had about 50 to 65 starts on PET-MAD, where later ones have 112."], "first_starts_that_became_something_else_on_PET-MAD": {"AlF2* + H*": 8, "AlHF* + F*": 3}, "adsorption_energy_eV": {"reaction": "AlHF2(g) → AlHF2*", "rev-vdW-DF2": -1.86, "r²SCAN+rVV10": -2.13, "optB88-vdW": -1.86, "RPBE": -1.33, "range": "0.80 eV, 45% of their mean size (0.27 eV without RPBE)", "signs": "agree"}, "formation_energy_eV": {"reaction": "Al(solid) + 2 HF(g) → AlHF2* + 0.5 H2(g)", "rev-vdW-DF2": -4.07, "r²SCAN+rVV10": -4.3, "optB88-vdW": -4.36, "RPBE": -3.41, "range": "0.95 eV, 24% of their mean size (0.29 eV without RPBE)", "signs": "agree"}, "desorption": {"about": "Whole, by detailed balance with an ideal gas, assuming that every collision sticks with no barrier, on 15 sites a nm². It may react sooner. The adsorbate's atoms vibrate harmonically on a rigid slab, with imaginary modes and those under 50 cm⁻¹ raised to that, which understates the entropy of what is loosely bound.", "°C": [200, 300, 400], "rev-vdW-DF2_zero_point_change_on_adsorbing_eV": 0.02, "free_energy_of_adsorption_at_10_Pa_eV": {"rev-vdW-DF2": [-0.56, -0.3, -0.04], "r²SCAN+rVV10": [-0.83, -0.57, -0.31], "optB88-vdW": [-0.56, -0.3, -0.04], "RPBE": [-0.02, 0.24, 0.49]}, "log10_rate_constant_per_s": {"rev-vdW-DF2": [-2.0, 1.3, 3.6], "r²SCAN+rVV10": [-4.9, -1.1, 1.6], "optB88-vdW": [-2.0, 1.3, 3.6], "RPBE": [3.7, 6.0, 7.6], "range": [8.6, 7.1, 6.0], "range_without_RPBE": [2.9, 2.4, 2.0]}}, "in_rev-vdW-DF2": {"bonded": "Al to 4 Al and 1 Ti; F to 1 Al (×2)", "bonds_to_the_slab_Å": {"Al1–Ti(s)": [2.81], "Al1–Al(s)": [2.85, 2.85, 3.03, 3.03], "F2–Al(s)": [1.89], "F3–Al(s)": [1.89]}, "own_bonds_Å": {"Al1–F2": 1.86, "Al1–F3": 1.86, "Al1–H4": 1.59}, "bader_charge_e": -1.06, "bader_charges_e": {"Al1": 1.59, "F2": -0.97, "F3": -0.97, "H4": -0.71}, "work_function_eV": {"clean": 4.3, "with_it": 4.63}, "d_band_centre_of_the_bonded_atoms_when_clean_eV": 1.23, "largest_move_of_a_slab_atom_Å": 0.14, "wavenumbers_cm-1": "109 114 154 185 211 292 309 436 451 548 597 1841", "poses_and_their_eV_above_it_on_the_structures_mesh": [["Al to 4 Al and 1 Ti; F to 1 Al (×2)", 0.0], ["Al to 4 Al and 1 Ti; F to 1 Al; H to 1 Al", 0.07], ["Al to 2 Al and 1 Ti; F to 1 Al (×2)", 0.1], ["Al to 3 Al and 1 Ti; F to 1 Al; H to 1 Al", 0.11]], "structure_Å": "Al1 0.00 0.00 1.51; F2 1.17 -1.41 1.87; F3 1.17 1.40 1.87; H4 -1.05 0.00 2.71; Ti(s) -0.12 0.00 -1.30; Al(s) 1.30 2.12 0.13; Al(s) -1.48 -2.13 -0.06; Al(s) -1.48 2.13 -0.07; Al(s) 1.30 -2.12 0.13"}, "run_times": ["a search for a fragment's poses with the learned potential PET-MAD (88 atoms): 351 s on 16 vCPUs (AMD EPYC).", "relaxations with a learned potential, and not DFT (88 atoms): 36 s on one shared H100.", "rev-vdW-DF2 relaxation of a slab, 6 runs (84 to 88 atoms): 22 to 98 s each on 16 vCPUs (AMD EPYC, Intel Xeon).", "rev-vdW-DF2 single point on a slab, with a search for lower electronic states, 4 runs (84 to 88 atoms): 16 to 228 s each on 16 vCPUs (AMD EPYC, Intel Xeon).", "r²SCAN+rVV10 single point on a slab, with a search for lower electronic states, 2 runs (84 to 88 atoms): 87 to 143 s each on 16 vCPUs (AMD EPYC).", "optB88-vdW single point on a slab, with a search for lower electronic states, 2 runs (84 to 88 atoms): 23 to 48 s each on 16 vCPUs (AMD EPYC).", "RPBE single point on a slab, with a search for lower electronic states, 2 runs (84 to 88 atoms): 21 to 29 s each on 16 vCPUs (AMD EPYC).", "rev-vdW-DF2 force constants of an adsorbate by finite differences in the DFT code (88 atoms): 283 s on 16 vCPUs (AMD EPYC)."]}